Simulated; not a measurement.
{"formula": "C17H9F4N", "space_group": "P-1", "property": "Bader charges", "method": {"name": "r²SCAN+rVV10, with Bader's analysis of the density", "program": "our DFT code", "known_error": "In our tests on over 100 crystals, our DFT code's and VASP's mean charges of an element differed by 0.01 e in the median, and by about 0.3 e at most, in perchlorates, where our DFT code's match a calculation with all the electrons."}, "notes": ["Sites are numbered by element in the order of the structure's list, and are given only where an element's atoms differ by 0.05 e or more.", "A Bader charge is not an oxidation state: in a salt it's usually smaller, and in an alloy it also counts how the atoms share the space.", "Our own script averages the atoms' charges, and gives any maximum of the density on a bond between two like atoms of a non-metal or metalloid to those atoms.", "The remaining notes are on the crystal's structure and ground state.", "In a crystal of molecules, the gap in r²SCAN+rVV10 was typically 35 to 45% narrower than by G₀W₀ in our tests."], "values": {"mean_charges_e": {"C": 0.21, "H": 0.06, "N": -1.32, "F": -0.68}, "charges_of_unlike_sites_e": {"C1": -0.05, "C2": 0.6, "C3": -0.04, "C4": -0.01, "C5": 0.01, "C6": 1.28, "C7": -0.02, "C8": -0.02, "C9": -0.02, "C10": 0.08, "C11": -0.03, "C12": -0.02, "C13": -0.03, "C14": 0.6, "C15": -0.05, "C16": 1.28, "C17": -0.04}, "mean_basin_volumes_Å3": {"C": 9.7, "H": 6.5, "N": 16.9, "F": 14.9}}, "structure": {"cell": {"a": 5.954, "b": 7.209, "c": 14.386, "alpha": 91.32, "beta": 101.6, "gamma": 93.45}, "sites": [["C", "2i", 0.0189, 0.276, 0.2494], ["C", "2i", 0.0017, 0.2065, 0.7752], ["C", "2i", 0.0521, 0.7353, 0.8487], ["C", "2i", 0.0615, 0.76, 0.5875], ["C", "2i", 0.0742, 0.2634, 0.6117], ["C", "2i", 0.0793, 0.2159, 0.8726], ["C", "2i", 0.1441, 0.6884, 0.433], ["C", "2i", 0.1341, 0.7733, 0.6916], ["C", "2i", 0.1568, 0.1919, 0.4577], ["C", "2i", 0.1437, 0.2743, 0.7157], ["C", "2i", 0.2101, 0.6993, 0.531], ["C", "2i", 0.2245, 0.204, 0.5556], ["C", "2i", 0.2768, 0.7977, 0.8896], ["C", "2i", 0.3577, 0.3521, 0.7625], ["C", "2i", 0.3596, 0.8354, 0.7339], ["C", "2i", 0.4167, 0.3567, 0.8606], ["C", "2i", 0.4304, 0.8481, 0.832], ["H", "2i", 0.0675, 0.3053, 0.1065], ["H", "2i", 0.1935, 0.3269, 0.2807], ["H", "2i", 0.2601, 0.6372, 0.3908], ["H", "2i", 0.2718, 0.1383, 0.4155], ["H", "2i", 0.3327, 0.8066, 0.966], ["H", "2i", 0.3771, 0.6547, 0.5644], ["H", "2i", 0.3927, 0.162, 0.589], ["H", "2i", 0.3949, 0.1019, 0.1365], ["H", "2i", 0.4791, 0.8772, 0.6894], ["N", "2i", 0.2816, 0.2893, 0.9148], ["F", "2i", 0.0567, 0.855, 0.0722], ["F", "2i", 0.2074, 0.8742, 0.2609], ["F", "2i", 0.3778, 0.5677, 0.097], ["F", "2i", 0.4932, 0.5726, 0.2867]], "relaxed_in": "r²SCAN+rVV10", "starting_structure": "a measured one from the Crystallography Open Database"}, "ground_state": {"method": "r²SCAN+rVV10", "program": "our DFT code", "energy_above_hull_meV_per_atom": 307, "magnetic_order": "none"}, "notes_on_the_results": {"notes": ["The remaining notes are on the crystal's structure and ground state.", "Its volume ends 8% smaller than in the measured structure from which it began. The calculation leaves out thermal and zero-point expansion."]}, "run_times": {"this_property": ["Our DFT code, r²SCAN+rVV10 single point with Bader charges (62 atoms, 80 k-points): 71 s on 16 vCPUs (Intel Xeon)."]}}